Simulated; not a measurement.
{"formula": "MgTaMoO6", "space_group": "P4_2nm", "property": "band gap", "method": {"name": "HSE06, without phonons or spin–orbit coupling", "program": "dft", "known_error": "In our one test on a magnet of a 4d or 5d metal HSE06's gap was about 2 eV wider than the measured one, and in 44 magnetic insulators of 3d metals it missed by 0.7 eV on average."}, "notes": ["Those differ slightly, which adds to the error of any difference between the runs, and can by itself fail a check.", "The least direct gap is taken within one spin.", "HSE06's band edges were sought on its k-mesh, at points where the ground state's bands lie at or near their edges, and where its own levels pointed to a narrower gap. So a place that symmetry doesn't fix is usually taken from those bands, and is only rough.", "Spin–orbit coupling, which is left out, may change this gap.", "An atomic sphere holds only a third to three quarters of a 4d or 5d ion's spin.", "Coordinates of k are in the reciprocal axes of the conventional cell.", "The remaining notes are on the crystal's structure and ground state.", "The gap in r²SCAN+U may be too narrow, but a U on Mo or W can also open a gap in a crystal that is really a metal.", "r²SCAN+U can choose the wrong magnetic order, or give one to a crystal that really has none.", "A U can give moments to a compound with one d electron that really has none, as it does the metal SrVO₃, and VO₂, whose ions really pair."], "caution": "Some of these results are doubtful; see the notes after them.", "values": {"band_gap_eV": 1.79, "gap_type": "indirect", "valence_top_at": "A", "conduction_bottom_at": "near k = (0.29, 0, 0)", "least_direct_gap_eV": 1.94, "least_direct_gap_at": "near k = (0.31, 0, 0)", "band_gap_with_spin_orbit_eV": null, "sizes_of_the_largest_moments_within_atomic_spheres_μB": {"Mo": 0.53}}, "structure": {"cell": {"a": 4.656, "c": 9.31}, "sites": [["Mg", "2a", 0, 0, 0], ["Ta", "2a", 0, 0, 0.3402], ["Mo", "2a", 0, 0, 0.6684], ["O", "4c", 0.1922, 0.1922, 0.4992], ["O", "4c", 0.2029, 0.2029, 0.8272], ["O", "4c", 0.2103, 0.2103, 0.1762]], "relaxed_in": "r²SCAN+U (U = 2.7 eV on Mo)", "starting_structure": "a calculated one from the Alexandria database"}, "ground_state": {"method": "r²SCAN+U", "program": "dft", "energy_above_hull_meV_per_atom": 43, "band_gap_eV": 1.5, "band_gap_with_spin_orbit_eV": 1.5, "magnetic_order": "ferromagnetic", "kind_of_order_is_decided_in_this_method": false}, "notes_on_the_results": {"notes": ["Both edges belong to the majority spin.", "HSE06 can hold up moments and open a false gap in a compound of a 4d or 5d metal that is really a metal, as many ruthenates and molybdates are.", "HSE06 with spin–orbit coupling isn't set up here for magnets. The change that the coupling makes in r²SCAN+U would leave a gap of 1.79 eV, but what it does to this partly filled shell there needn't hold in HSE06.", "The remaining notes are on the crystal's structure and ground state.", "The magnetic order is undecided, since the lowest states are too close to rank with confidence.", "The gap depends on the order: in r²SCAN+U and on the same k-points, another state, with opposed spins and no net moment, has a gap that is 0.17 eV wider."]}, "run_times": {"this_property": ["HSE06 single point with band energies (18 atoms, 75 k-points, bands at 10 k-points, spin-polarised): 71 s on 16 vCPUs (AMD EPYC).", "PBEsol+U single point, 2 runs (18 atoms, 18 k-points, spin-polarised): 12 to 13 s each on 4 vCPUs (AMD EPYC).", "PBEsol+U search for the lowest filling of the orbitals (18 atoms, 18 k-points, spin-polarised, light settings): 73 s on 4 vCPUs (AMD EPYC).", "HSE06 single point with band energies (18 atoms, 75 k-points, bands at 10 k-points, spin-polarised): 5.5 min on 16 vCPUs (AMD EPYC).", "Together these used 1.9 vCPU-hours."]}}